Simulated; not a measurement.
{"formula": "TiAg", "space_group": "P4/nmm", "property": "relaxed structure and ground state", "method": {"name": "vdW-DF3-opt2", "program": "VASP 6.6.1", "in_general": "The crystal is relaxed with density functional theory in VASP, a plane-wave PAW code, using vdW-DF3-opt2, a nonlocal van der Waals functional, with spin. DFT starts from a learned potential's guess (PET-MAD or PET-OMat) where that lies near the starting structure, and from the starting structure too where the guess goes far. A few collinear magnetic orders are tried wherever a moment survives, and the relaxation keeps the starting symmetry unless such an order lowers it. All this is at 0 K, for perfectly ordered crystals, without zero-point energy, spin–orbit coupling or a Hubbard U. VASP gives the energies, forces and stresses, and our own optimiser moves the atoms and the cell, with the stress corrected for the finite cutoff."}, "values": {"volume_Å3_per_atom": 16.93, "density_g_per_cm3": 7.64, "formation_energy_eV_per_atom": -0.075, "band_gap_eV": 0.0, "magnetic_order": "none"}, "structure": {"origin_choice": 2, "cell": {"a": 2.892, "c": 8.101}, "sites": [["Ti", "2c", 0.25, 0.25, 0.1157], ["Ag", "2c", 0.25, 0.25, 0.6286]], "relaxed_in": "vdW-DF3-opt2", "starting_structure": "a calculated one from the Materials Project", "before_relaxation": {"space_group": "P4/nmm", "origin_choice": 2, "cell": {"a": 2.904, "c": 8.133}, "sites": [["Ti", "2c", 0.25, 0.25, 0.1165], ["Ag", "2c", 0.25, 0.25, 0.6267]]}}, "notes_on_the_results": {"notes": ["Relaxed TiAg: space group P4/nmm, 4 atoms in the primitive cell, 16.93 Å³ per atom, 7.64 g/cm³", "Neighbours: Ti has 8 Ti (4 at 2.77 and 4 at 2.89 Å) and 4 Ag at 2.91 Å [cuboctahedron]. Ag has 8 Ag (4 at 2.89 and 4 at 2.92 Å) and 4 Ti at 2.91 Å [cuboctahedron].", "Formation energy: −0.075 eV per atom, from ω-Ti (space group P6/mmm; vdW-DF3-opt2 puts this form 12 meV per atom lower than hcp Ti) and fcc Ag (space group Fm-3m).", "Magnetism: no moments. No lower state came from starting with parallel spins.", "Band gap (vdW-DF3-opt2): none, so it is a metal. The density of states at the Fermi level, averaged over about 0.1 eV, is 0.41 per eV per atom."]}, "run_times": {"this_calculation": ["VASP, vdW-DF3-opt2 single point, 3 runs (4 atoms, light settings): from 29 s (72 k-points, spin-polarised) to 45 s (324 k-points, spin-polarised) on 16 vCPUs (AMD EPYC), summing to 1.9 min.", "The learned potential PET-OMat, finite-difference Hessian to precondition DFT's relaxation, 2 runs (4 atoms): 7 to 12 s each on 4 vCPUs (AMD EPYC).", "VASP, vdW-DF3-opt2 relaxation, 2 runs (4 atoms, 5 steps): 2.5 min (294 k-points) and 5.7 min (1,568 k-points) on 16 vCPUs (AMD EPYC).", "VASP, vdW-DF3-opt2 single point with band energies (4 atoms, 726 k-points, bands at 164 k-points): 65 s on 16 vCPUs (AMD EPYC).", "Together these used 3.0 vCPU-hours."]}}